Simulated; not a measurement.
{"formula": "Nb5VMn4", "space_group": "P4/mmm", "property": "magnetic ground state among collinear orders", "method": {"name": "r²SCAN", "program": "dft", "known_error": "On metals of V to Ni other than oxides and halides in our tests, it told rightly whether a magnet has a net moment or is an antiferromagnet in 82 of 96, made strong magnets' net moments 14% too large on average, and gave moments to 13 of 22 that have no magnetic order. Its competing phases and elements may have used any of our builds. Put on one zero, their energies agreed within 0.13 meV per atom in nine of ten, but about one magnetic run in fifty ended in another state."}, "notes": ["The moments are spins alone, and a site's is that within a sphere whose radius is about 0.4 of its atom's shortest bond.", "A label such as Mn2 counts that element's sites, in the structure's order.", "Plain r²SCAN's moments in the antiferromagnetic metals that we tested were about right where the measured ones are large, but 1 to 2 μB too high where those are about 2 μB or less. Plain r²SCAN also gives moments, small or large, to many metals that have no magnetic order."], "caution": "Some of these results are doubtful; see the notes after them.", "structure": {"cell": {"a": 3.063, "c": 15.492}, "sites": [["Nb", "1a", 0, 0, 0], ["Nb", "2g", 0, 0, 0.1966], ["Nb", "2g", 0, 0, 0.3931], ["V", "1d", 0.5, 0.5, 0.5], ["Mn", "2h", 0.5, 0.5, 0.0983], ["Mn", "2h", 0.5, 0.5, 0.2948]], "relaxed_in": "r²SCAN", "starting_structure": "a calculated one from the Alexandria database"}, "values": {"magnetic_order": "antiferromagnetic", "kind_of_order_is_decided_in_this_method": true, "net_moment_μB_per_formula_unit": 0.0, "site_moments_μB": {"V": [0.88, -0.88], "Mn2": [0.05, -0.05]}, "list_of_orders": [{"order": "the ground state's order (spins opposed in all of the V–V pairs at 3.06 Å and all at 15.49 Å)", "energy_meV_per_magnetic_atom": -9.9}, {"order": "spins opposed in all of the V–V pairs at 3.06 Å and none at 15.49 Å", "energy_meV_per_magnetic_atom": -9.1}, {"order": "spins opposed in half of the V–V pairs at 3.06 Å and none at 15.49 Å", "energy_meV_per_magnetic_atom": -7.0}, {"order": "parallel spins (0.5 μB on V)", "energy_meV_per_magnetic_atom": 0}]}, "ground_state": {"method": "r²SCAN", "program": "dft", "energy_above_hull_meV_per_atom": 88}, "notes_on_the_results": {"notes": ["By their coarse meshes of k-points, the list's energies can be several meV off.", "Spins are opposed in all of the V–V pairs at 3.06 Å and in none at 4.33 Å. The spins form alternating (111) layers, 2.1 Å apart.", "This is the lowest state found from 20 collinear starts. The list's distances and energies, per V, are from rougher runs with fewer k-points, on the structure relaxed from parallel spins. With the two compared states relaxed and with the full k-points, this state lies 9.5 meV per V below parallel spins. The list leaves out further states, from +1.3 up."]}}